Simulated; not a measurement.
{"formula": "C6H10Cl2N4", "space_group": "P2_1/c", "property": "refractive index and optical absorption", "method": {"name": "r²SCAN+rVV10 by independent particles, moved to HSE06's gap, without excitons, local fields, phonons or spin–orbit coupling", "program": "dft", "known_error": "In our tests on three crystals of molecules or rare-gas atoms the refractive index was 6 to 9% too high, partly because their relaxed cells are denser than the measured ones."}, "notes": ["Local fields, which are strong in a molecule or a molecular ion, would lower the index most along its bonds, and can halve the birefringence.", "The onsets rest on HSE06's gap, which is too narrow in such crystals, and leave out excitons, which lower a real edge and so take back much of that error, or reverse it. In our two tests, that gap lay 0.3 and 0.4 eV above the measured edge of absorption.", "Coordinates of k are in the reciprocal axes of the conventional cell."], "caution": "Some of these results are doubtful; see the notes after them.", "structure": {"cell": {"a": 5.298, "b": 7.274, "c": 11.641, "beta": 108.35}, "sites": [["C", "4e", 0.0135, 0.1461, 0.4201], ["C", "4e", 0.1654, 0.6543, 0.0038], ["C", "4e", 0.1697, 0.5089, 0.927], ["H", "4e", 0.0952, 0.6004, 0.6607], ["H", "4e", 0.1391, 0.2258, 0.7941], ["H", "4e", 0.3032, 0.5154, 0.8731], ["H", "4e", 0.331, 0.5939, 0.569], ["H", "4e", 0.4322, 0.6936, 0.4534], ["N", "4e", 0.0243, 0.2133, 0.8497], ["N", "4e", 0.3193, 0.7014, 0.5106], ["Cl", "4e", 0.3732, 0.1439, 0.1816]], "relaxed_in": "r²SCAN+rVV10", "starting_structure": "a measured one from the Crystallography Open Database"}, "values": {"refractive_index_at_long_wavelengths": 2.0, "electronic_permittivity": 3.98, "refractive_index_at_589_nm": 2.3, "refractive_index_at_589_nm_by_polarisation": {"along a": 1.86, "perpendicular to the ab plane": 1.93, "along b": 2.94}, "birefringence_at_long_wavelengths": 0.599, "birefringence_at_589_nm": 1.084, "abbe_number": null, "onset_of_direct_absorption_at_1_per_μm_eV": 2.01, "onset_above_band_gap_eV": 0.24, "onset_of_direct_absorption_at_10_per_μm_eV": 2.56, "direct_absorption_at_589_nm_per_μm": 1.1, "efficiency_of_an_ideal_solar_cell_0.5_μm_thick_by_direct_absorption_percent": 18.7}, "ground_state": {"method": "r²SCAN+rVV10", "program": "dft", "energy_above_hull_meV_per_atom": 154, "magnetic_order": "none"}, "notes_on_the_results": {"notes": ["Every transition is moved up by 0.65 eV, which makes the least direct gap 1.77 eV, as in HSE06. That is also its band gap.", "The transition across r²SCAN+rVV10's least direct gap, at the zone-boundary point k = (0.5, 0, 0), is forbidden or nearly so: its Kane energy 2|p|²/m is under 0.01 eV. The first transition at that point whose mean Kane energy is 1 eV or more lies 0.81 eV higher.", "Some polarisation reaches 1 per μm at 1.91 eV, and at 2.99 eV all of them do, a spread of 1.08 eV. The first polarisation lies along b and the last at 34° from a, 90° apart. In between, the strongest absorption falls back to 0.93 per μm, at 2.50 eV.", "Up to 9 eV, the mean ε₂, smoothed by 0.1 eV, has peaks of 6.3 at 2.7 eV and 4.1 at 5.9 eV.", "Light of 589 nm lies above the direct gap, so the index there is the real part of a complex one, which we haven't tested and which can change fast with the wavelength. The mean index rises by 1.0792 from 656 to 486 nm, for an Abbe number of 1.2, which doesn't count, since the crystal absorbs at or near those wavelengths.", "Sunlight (AM1.5G) offers 20.5 mA/cm² above the band gap of 1.77 eV, of which a film 500 nm thick on a mirror, with no reflection at its front, absorbs 13.9. With only the radiative loss of a perfect absorber with that gap, a film's efficiency would be 18.7%.", "The remaining notes are on the crystal's structure and ground state.", "In our tests on crystals of molecules, so narrow a gap in r²SCAN+rVV10 was typically 25 to 40% narrower than HSE06's, which may itself be too narrow."]}, "run_times": {"this_property": ["HSE06 single point with band energies (44 atoms, 36 k-points, bands at 4 k-points): 19 s on 32 vCPUs (AMD EPYC).", "r²SCAN+rVV10 single point with independent-particle optics (44 atoms, 40 k-points, 20-point k-mesh for the optics, 173 bands, k·p interpolation between the k-points): 26 s on 16 vCPUs (AMD EPYC).", "r²SCAN+rVV10 single point with independent-particle optics (44 atoms, 40 k-points, 1 k-point for the optics, 53 empty bands): 23 s on 16 vCPUs (AMD EPYC).", "Together these used 23 vCPU-minutes."]}}